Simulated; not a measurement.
{"formula": "Ba2ZnTeO6", "space_group": "Fm-3m", "property": "surface energy and band edges", "of": {"face": "(1 0 0)", "terminations": ["O, with 2 Ba at 0.10 Å beneath it as cut", "ZnTeO4, with O at 1.94 Å beneath it as cut"]}, "method": {"name": "r²SCAN on a slab, with HSE06 for the band edges that are marked so", "program": "dft", "known_error": "In our tests on ten faces, ionisation energies were on average 0.4 eV off in HSE06 and 0.8 in r²SCAN, and up to 1.1 and 1.7 too low (MgO), and seven faces' affinities 0.3 and 0.4 eV off on average, and up to 0.9 and 1.2; the surface energy is untested."}, "notes": ["The band edges are the crystal's own, and leave out the face's states in the gap, which either side may hold.", "The cut breaks 24.1 Ba–O (2.88 Å), 3.0 Te–O (1.94 Å) and 3.0 Zn–O (2.13 Å) bonds per nm², for the two new faces together.", "The slab's two sides differ, so its energy and stress are their means, and any pair of numbers is in the order of the terminations.", "The slab is bare and stoichiometric. A learned potential (PET-OMat) chose its cut and starting positions, from which r²SCAN relaxed it, with its middle held. A reconstruction may have been missed.", "The values leave out spin–orbit coupling.", "The remaining notes are on the crystal's structure and ground state.", "The gap of an oxide of Zn, Cd, In or tetravalent Sn in r²SCAN is often half the real one."], "values": {"mean_surface_energy_J_per_m2": 1.22, "ionisation_energy_eV": [3.97, 6.78], "electron_affinity_eV": [2.42, 5.22], "ionisation_energy_hse06_eV": [4.77, 7.42], "electron_affinity_hse06_eV": [2.15, 4.8], "filled_surface_states_above_valence_top_eV": 0.66, "empty_surface_states_below_conduction_bottom_eV": 0.41, "mean_tensile_surface_stress_averaged_over_directions_N_per_m": 1.5, "outer_atoms_move_out_from_slab_middle_A": [{"O": 0.01}, {"Te": -0.13, "Zn": -0.07, "O": -0.04}]}, "structure": {"cell": {"a": 8.148}, "sites": [["Ba", "8c", 0.25, 0.25, 0.25], ["Zn", "4a", 0, 0, 0], ["Te", "4b", 0.5, 0.5, 0.5], ["O", "24e", 0.2617, 0, 0]], "relaxed_in": "r²SCAN", "starting_structure": "a calculated one from the Materials Project", "slab": {"atoms": 50, "thickness_A": 20.4, "surface_cell": {"a": 5.76, "b": 5.76, "gamma": 90.0}}}, "ground_state": {"method": "r²SCAN", "program": "dft", "energy_above_hull_meV_per_atom": 0, "magnetic_order": "none"}, "notes_on_the_results": {"notes": ["Another cut of this face gives 1.19 J/m²."]}, "run_times": {"this_property": ["The learned potential PET-OMat, first guess at the structure, which DFT may not use (10 atoms): 10 s on 4 vCPUs (AMD EPYC).", "The learned potential PET-OMat, screening and relaxations of candidate slabs, 3 runs (at most 128 atoms): from 49 s (1 face) to 6.8 min (7 faces) on 16 vCPUs, summing to 8.6 min.", "r²SCAN relaxation in a fixed cell, 8 runs (cell with vacuum): from 13 s (30 atoms, 9 k-points, 4 steps) to 73 s (100 atoms, 6 k-points, 7 steps) on 16 vCPUs (AMD EPYC), summing to 3.7 min.", "r²SCAN single point, 6 runs (cell with vacuum): from 19 s (50 atoms, 25 k-points) to 50 s (100 atoms, 12 k-points) on 16 vCPUs (AMD EPYC), summing to 2.8 min.", "r²SCAN single point, 11 runs: from 12 s (10 atoms, 96 k-points) to 67 s (50 atoms, 16 k-points, cell with vacuum) on 4 vCPUs (AMD EPYC), summing to 5.8 min.", "r²SCAN single point with band energies, 4 runs (cell with vacuum): from 35 s (50 atoms, 25 k-points, bands at 17 k-points) to 2.1 min (100 atoms, 12 k-points, bands at 18 k-points) on 16 vCPUs (AMD EPYC), summing to 4.5 min.", "r²SCAN single point with band energies (10 atoms, 4×4×4 k-mesh, bands at 1 k-point): 6 s on 4 vCPUs (AMD EPYC).", "HSE06 single point (10 atoms, 4×4×4 k-mesh): 10 s on 16 vCPUs (AMD EPYC).", "HSE06 single point, 4 runs (cell with vacuum): from 2.3 min (30 atoms, 9 k-points) to 23 min (60 atoms, 6 k-points) on 16 vCPUs (AMD EPYC), summing to 36 min.", "Together these used 15 vCPU-hours.", "These runs were for 4 cuts of its faces together."]}}